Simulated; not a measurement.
{"material": "Cu on Cd₂SeTe(001)", "family": "semiconductors under one contact", "design": {"semiconductor": "Cd2SeTe", "face": "(001)", "contact": "Cu"}, "name": "Cu on Cd₂SeTe(001)", "semiconductor": "Cd2SeTe", "semiconductor_face": "(001)", "contact": "Cu", "contact_structure": "fcc", "contact_space_group": "Fm-3m", "spin": "none, so any magnetic order is left out", "terminating_element": null, "segregated_element": null, "method": "Periodic cells of alternating semiconductor and contact, each with two interfaces and its own orientation of the contact, which takes the strain. The learned potential PET-MAD chose each cell's endings and arrangement. Our DFT code then relaxed all but the semiconductor's middle in r²SCAN (PAW, 480 eV). A barrier joins r²SCAN's Fermi level to the bulk's HSE06 band edges through the electrostatic potential in that middle, with spin–orbit coupling in the valence edge. It and the interface energy are means of the cell's two interfaces. The interface energy is against the bulk semiconductor and the strained contact, whose strain energy is the learned potential's, at the chemical potentials given, which are in the middle of any range that is left free, and against the pure element for any added atoms. That with no reservoir has each cell at the potentials that favour it least, of those that the two crystals allow with the difference between the two mixed elements held as given. A relaxation has settled once its forces are under 0.12 eV/Å and the next step promises under 0.03 eV, or once they are under 0.35 eV/Å and two steps have gained under 0.03 eV.", "check_against_measurements": {"summary": "The calculated electron barriers were compared with 84 published values, for cleanly laid metals and a few silicides on 16 semiconductors, and their difference between two semiconductors under one contact was 0.42 eV off (root mean square), or 0.38 eV without two partly finished cases. Diamond, SiC, GaN and ZnO were then set aside, as their barriers had been 0.6 to 1.2 eV off in separate checks of changing the contact, and on the other eleven it was 0.30 eV off, against 0.58 eV for predicting none, with barriers that were 0.16 eV too low on average, and nearly 0.4 eV on ZnS, ZnTe and CdTe. The difference between two contacts on one III–V crystal was worse than predicting none, and so was that between two nitrides or other such compounds on Si or Ge. On Ge, counting a later comparison, six of the seven contacts that were calculated under 0.35 eV measure 0.49 to 0.60. The ordered alloys, InAs, GaSb, AlSb, AlP, BP, BAs, BeTe, CdSe, the polar faces of CdS, compound contacts on any of these but Si and Ge, hole barriers, interface energies and the effect of changing the face are unchecked.", "properties": {"electron barrier": {"bar": "missed, with an error in a change of 0.42 eV, against a bar of 0.40 and 1.50 for predicting no change, once two partly finished cases are counted", "least_change_taken_as_resolved": "0.45 eV"}}, "failed": {"a barrier's change between two contacts on one III–V crystal": "an error in a change of 0.22 eV, against a bar of 0.40 and 0.17 for predicting no change", "a barrier's change between two nitrides or other such compounds on Si or Ge": "an error in a change of 0.36 eV, against a bar of 0.40 and 0.26 for predicting no change"}}, "notes": ["every interface is clean and at 0 K; the search lets the outer 3 to 4 Å of each crystal mix, which for a reactive metal can take up most or all of the contact, as that may be only 11 Å thick", "the search is short and can miss the lowest arrangement, and the barriers have no image lowering or band bending", "the k-mesh is shifted to leave out the zone's centre, so states at a band's very edge aren't sampled; a negative barrier means that the Fermi level lies in the band, and its size is rough", "VASP supplied the band edges' small steps from the k-mesh to the true extrema, and the spin–orbit shift", "the two mixed elements' chemical potentials differ as the energies of formation of CdSe and CdTe do, or as nearly as the contact allows", "Cd₂SeTe is an ordered crystal, which stands for the alloy with equal parts", "a parent compound's calculated gap is 0.2 to 0.4 eV too narrow, so this crystal's is probably narrower than the real alloy's"], "caution": "Some of these results are doubtful; see the notes after them.", "electron_barrier_eV": -0.01, "hole_barrier_eV": 1.11, "hse06_band_gap_eV": 1.1, "interface_energy_J_per_m2": null, "interface_energy_with_no_reservoir_J_per_m2": null, "values_are": "means over the cells", "cells_without_a_result": 0, "barrier_standard_error_eV": 0.07, "barrier_standard_error_is": "from the 0.14 eV by which such a contact's cells usually scatter", "chemical_potentials_against_the_elements_eV": {"Cd": -0.55, "Se": -0.95, "Te": -0.55, "Cu": 0.0}, "cells": [{"contact_face": "(100)", "contact_strains_percent": [-0.5, -0.5], "area_angstrom2": 101.3, "formula": "Cd45Cu128Se26Te25", "electron_barrier_eV": 0.08, "hole_barrier_eV": 1.02, "interface_energy_J_per_m2": null, "rough_electron_barriers_at_the_semiconductors_upper_and_lower_faces_from_the_field_in_its_middle_eV": [-0.13, 0.28], "k_mesh": [4, 4, 1], "largest_force_eV_per_angstrom": 0.029, "relaxation_settled": true, "thickest_mixed_layer_angstrom": 0.0, "contact_atoms": 128, "contact_atoms_over_3.6_angstrom_from_the_semiconductors": 90, "structure_from_the_learned_potential": {"lattice_angstrom": [[-9.0, 4.501, 0.0], [-4.5, -9.002, 0.0], [4.979, 0.535, 44.885]], "species": ["Cu", "Cu", "Cu", "Cu", "Cu", "Cu", "Cu", "Cu", "Cu", "Cu", "Cu", "Cu", "Cu", "Cu", "Cu", "Cu", "Cu", "Cu", "Cu", "Cu", "Cu", "Cu", "Cu", "Cu", "Cu", "Cu", "Cu", "Cu", "Cu", "Cu", "Cu", "Cu", "Se", "Se", "Se", "Se", "Se", "Se", "Cd", "Cd", "Cd", "Cd", "Cd", "Te", "Te", "Te", "Te", "Te", "Cd", "Cd", "Cd", "Cd", "Cd", "Se", "Se", "Se", "Se", "Se", "Cd", "Cd", "Cd", "Cd", "Cd", "Te", "Te", "Te", "Te", "Te", "Cd", "Cd", "Cd", "Cd", "Cd", "Se", "Se", "Se", "Se", "Se", "Cd", "Cd", "Cd", "Cd", "Cd", "Te", "Te", "Te", "Te", "Te", "Cd", "Cd", "Cd", "Cd", "Cd", "Se", "Se", "Se", "Se", "Se", "Cd", "Cd", "Cd", "Cd", "Cd", "Te", "Te", "Te", "Te", "Te", "Cd", "Cd", "Cd", "Cd", "Cd", "Se", "Se", "Se", "Se", "Se", "Cd", "Cd", "Cd", "Cd", "Cd", "Te", "Te", "Te", "Te", "Te", "Cu", "Cu", "Cu", "Cu", "Cu", "Cu", "Cu", "Cu", "Cu", "Cu", "Cu", "Cu", "Cu", "Cu", "Cu", "Cu", "Cu", "Cu", "Cu", "Cu", "Cu", "Cu", "Cu", "Cu", "Cu", "Cu", "Cu", "Cu", "Cu", "Cu", "Cu", "Cu", "Cu", "Cu", "Cu", "Cu", "Cu", "Cu", "Cu", "Cu", "Cu", "Cu", "Cu", "Cu", "Cu", "Cu", "Cu", "Cu", "Cu", "Cu", "Cu", "Cu", "Cu", "Cu", "Cu", "Cu", "Cu", "Cu", "Cu", "Cu", "Cu", "Cu", "Cu", "Cu", "Cu", "Cu", "Cu", "Cu", "Cu", "Cu", "Cu", "Cu", "Cu", "Cu", "Cu", "Cu", "Cu", "Cu", "Cu", "Cu", "Cu", "Cu", "Cu", "Cu", "Cu", "Cu", "Cu", "Cu", "Cu", "Cu", "Cu", "Cu", "Cu", "Cu", "Cu", "Cu"], "cartesian_positions_angstrom": [[-11.139, -4.497, -17.74], [-8.892, 0.013, -17.705], [-3.305, -5.612, -17.679], [-10.002, -2.237, -17.682], [-5.481, 1.134, -17.673], [-7.778, 2.26, -17.677], [-7.743, -3.338, -17.667], [-1.036, -1.139, -17.664], [-8.852, -5.606, -17.663], [-4.432, -7.88, -17.662], [-2.177, -3.364, -17.639], [-6.608, -1.111, -17.635], [-6.639, -6.744, -17.624], [-4.393, -2.236, -17.596], [-5.516, -4.484, -17.582], [-3.266, 0.003, -17.579], [-11.69, -2.82, -15.965], [-10.578, -0.654, -15.935], [-7.212, 0.675, -15.931], [-6.093, 2.832, -15.932], [-9.466, -3.842, -15.916], [-8.308, 3.859, -15.902], [-8.356, -1.652, -15.84], [-9.433, 1.677, -15.842], [-7.236, -5.017, -15.803], [-1.541, 0.53, -15.789], [-3.824, 1.744, -15.79], [-4.957, -6.229, -15.779], [-2.691, -1.707, -15.761], [-6.093, -2.769, -15.757], [-3.845, -3.945, -15.747], [-4.944, -0.528, -15.738], [-4.078, -8.023, -14.198], [-9.169, -5.445, -14.201], [-1.972, -3.632, -14.179], [-6.826, -0.839, -14.167], [-5.636, -4.55, -14.04], [-3.14, 0.085, -14.013], [-10.292, -2.323, -13.739], [-7.555, 2.308, -13.718], [-6.611, -2.728, -12.225], [-6.782, -6.799, -12.15], [-2.317, -1.8, -12.201], [-9.157, -2.35, -11.137], [-8.774, 2.363, -11.128], [-4.263, -6.674, -11.02], [-4.797, 2.175, -10.998], [-4.475, -2.25, -10.566], [-8.994, 0.01, -9.484], [-9.067, -4.622, -9.33], [-4.434, -8.868, -9.33], [-4.489, -4.686, -9.106], [-4.519, 0.178, -9.101], [-11.252, -4.498, -7.774], [-11.146, -0.005, -7.814], [-6.824, -4.504, -7.803], [-6.857, 0.001, -7.803], [-2.183, 0.005, -7.804], [-6.75, 2.25, -6.324], [-11.251, -2.25, -6.324], [-6.75, -6.751, -6.324], [-6.75, -2.25, -6.324], [-2.25, -2.25, -6.324], [-4.5, 2.25, -4.631], [-9.0, -2.25, -4.631], [-4.5, -6.751, -4.631], [-4.5, -2.25, -4.631], [-9.0, 2.25, -4.631], [-9.0, -4.501, -2.94], [-9.0, 0.0, -2.94], [-4.5, -4.501, -2.94], [-4.5, 0.0, -2.94], [0.0, 0.0, -2.94], [-11.251, -4.501, -1.47], [-11.251, 0.0, -1.47], [-6.75, -4.501, -1.47], [-6.75, 0.0, -1.47], [-2.25, 0.0, -1.47], [-6.75, 2.25, 0.0], [-11.251, -2.25, 0.0], [-6.75, -6.751, 0.0], [-6.75, -2.25, 0.0], [-2.25, -2.25, 0.0], [-4.5, 2.25, 1.693], [-9.0, -2.25, 1.693], [-4.5, -6.751, 1.693], [-4.5, -2.25, 1.693], [-9.0, 2.25, 1.693], [-9.0, -4.501, 3.384], [-9.0, 0.0, 3.384], [-4.5, -4.501, 3.384], [-4.5, 0.0, 3.384], [0.0, 0.0, 3.384], [-11.251, -4.501, 4.854], [-11.251, 0.0, 4.854], [-6.75, -4.501, 4.854], [-6.75, 0.0, 4.854], [-2.25, 0.0, 4.854], [-6.75, 2.25, 6.324], [-11.251, -2.25, 6.324], [-6.75, -6.751, 6.324], [-6.75, -2.25, 6.324], [-2.25, -2.25, 6.324], [-4.5, 2.242, 8.001], [-8.992, -2.281, 8.041], [-4.507, -6.808, 8.031], [-4.509, -2.231, 8.042], [-8.994, 2.292, 8.031], [-8.912, 0.017, 9.643], [-4.575, -4.532, 9.64], [-4.513, 0.039, 9.711], [-8.982, -4.554, 9.706], [-13.497, -4.51, 9.794], [-11.246, -0.015, 11.026], [-2.294, 0.018, 11.244], [-11.198, -4.546, 11.244], [-6.762, -4.575, 11.241], [-6.734, 0.06, 11.25], [-2.524, -2.33, 12.487], [-10.968, -2.202, 12.491], [-6.748, -2.261, 12.57], [-6.547, -6.786, 12.816], [-6.942, 2.271, 12.832], [-4.107, -6.929, 14.318], [-9.395, 2.416, 14.324], [-4.622, -2.961, 14.367], [-8.872, -1.561, 14.372], [-4.49, 2.234, 14.43], [-9.53, 0.556, 16.273], [-3.94, -5.093, 16.281], [-2.8, -2.818, 16.39], [-10.668, -1.72, 16.398], [-1.588, -0.617, 16.412], [-3.835, 0.562, 16.418], [-9.626, -5.1, 16.418], [-11.875, -3.92, 16.418], [-7.313, -0.631, 16.452], [-6.152, -3.904, 16.452], [-7.31, -6.125, 16.462], [-6.15, 1.584, 16.463], [-8.43, -2.931, 16.467], [-5.035, -1.603, 16.47], [-8.315, 2.798, 16.56], [-5.142, -7.338, 16.564], [-11.232, -0.017, 18.137], [-3.317, -1.122, 18.2], [-10.143, -3.415, 18.2], [-7.838, 1.066, 18.223], [-10.11, 2.19, 18.218], [-7.868, -4.499, 18.227], [-5.593, -0.036, 18.23], [-5.626, -5.602, 18.225], [-12.353, -2.225, 18.221], [-4.451, -3.4, 18.224], [-9.01, -1.134, 18.224], [-2.242, 1.1, 18.241], [-11.22, -5.637, 18.24], [-6.731, -2.267, 18.245], [-4.479, 2.233, 18.278], [-8.982, 4.482, 18.276], [-6.166, -3.946, 20.045], [-5.026, -1.711, 20.023], [-3.915, 0.538, 20.042], [-7.292, -6.198, 20.042], [-3.914, -5.071, 20.023], [-2.786, -2.833, 20.02], [-1.664, -0.589, 20.044], [-5.042, -7.314, 20.024], [-10.674, -1.701, 20.019], [-9.546, 0.537, 20.02], [-8.418, 2.779, 20.022], [-11.796, -3.946, 20.042], [-8.434, -2.824, 20.022], [-7.294, -0.589, 20.044], [-6.168, 1.663, 20.039], [-9.544, -5.073, 20.04], [-4.473, -3.39, 21.839], [-3.35, -1.146, 21.837], [-2.224, 1.11, 21.832], [-5.601, -5.639, 21.837], [-11.227, -0.017, 21.826], [-10.1, 2.227, 21.831], [-8.977, 4.484, 21.828], [-12.355, -2.261, 21.832], [-8.985, -1.143, 21.834], [-7.858, 1.104, 21.831], [-6.734, 3.357, 21.827], [-10.108, -3.388, 21.834], [-6.729, -2.267, 21.836], [-5.603, -0.023, 21.834], [-4.48, 2.233, 21.842], [-7.856, -4.513, 21.835], [-2.778, -2.83, 23.633], [-1.654, -0.581, 23.631], [-5.032, -7.333, 23.631], [-3.905, -5.08, 23.636], [-9.541, 0.546, 23.636], [-8.415, 2.796, 23.631], [-11.791, -3.957, 23.633], [-10.667, -1.704, 23.636], [-7.298, -0.578, 23.634], [-6.176, 1.671, 23.631], [-9.551, -5.08, 23.629], [-8.424, -2.829, 23.636], [-5.04, -1.702, 23.642], [-3.914, 0.545, 23.628], [-7.289, -6.207, 23.637], [-6.165, -3.954, 23.632], [-10.086, 2.236, 25.444], [-8.96, 4.48, 25.442], [-12.336, -2.274, 25.438], [-11.208, -0.011, 25.445], [-7.868, 1.114, 25.442], [-6.741, 3.358, 25.443], [-10.12, -3.401, 25.442], [-8.992, -1.139, 25.437], [-5.614, -0.011, 25.427], [-4.491, 2.23, 25.419], [-7.867, -4.522, 25.416], [-6.739, -2.262, 25.426], [-3.334, -1.135, 25.42], [-2.213, 1.104, 25.427], [-5.587, -5.651, 25.422], [-4.46, -3.39, 25.418]]}, "structure_relaxed_in_r2scan": {"lattice_angstrom": [[-9.0, 4.501, 0.0], [-4.5, -9.002, 0.0], [4.978, 0.541, 44.876]], "species": ["Cu", "Cu", "Cu", "Cu", "Cu", "Cu", "Cu", "Cu", "Cu", "Cu", "Cu", "Cu", "Cu", "Cu", "Cu", "Cu", "Cu", "Cu", "Cu", "Cu", "Cu", "Cu", "Cu", "Cu", "Cu", "Cu", "Cu", "Cu", "Cu", "Cu", "Cu", "Cu", "Se", "Se", "Se", "Se", "Se", "Se", "Cd", "Cd", "Cd", "Cd", "Cd", "Te", "Te", "Te", "Te", "Te", "Cd", "Cd", "Cd", "Cd", "Cd", "Se", "Se", "Se", "Se", "Se", "Cd", "Cd", "Cd", "Cd", "Cd", "Te", "Te", "Te", "Te", "Te", "Cd", "Cd", "Cd", "Cd", "Cd", "Se", "Se", "Se", "Se", "Se", "Cd", "Cd", "Cd", "Cd", "Cd", "Te", "Te", "Te", "Te", "Te", "Cd", "Cd", "Cd", "Cd", "Cd", "Se", "Se", "Se", "Se", "Se", "Cd", "Cd", "Cd", "Cd", "Cd", "Te", "Te", "Te", "Te", "Te", "Cd", "Cd", "Cd", "Cd", "Cd", "Se", "Se", "Se", "Se", "Se", "Cd", "Cd", "Cd", "Cd", "Cd", "Te", "Te", "Te", "Te", "Te", "Cu", "Cu", "Cu", "Cu", "Cu", "Cu", "Cu", "Cu", "Cu", "Cu", "Cu", "Cu", "Cu", "Cu", "Cu", "Cu", "Cu", "Cu", "Cu", "Cu", "Cu", "Cu", "Cu", "Cu", "Cu", "Cu", "Cu", "Cu", "Cu", "Cu", "Cu", "Cu", "Cu", "Cu", "Cu", "Cu", "Cu", "Cu", "Cu", "Cu", "Cu", "Cu", "Cu", "Cu", "Cu", "Cu", "Cu", "Cu", "Cu", "Cu", "Cu", "Cu", "Cu", "Cu", "Cu", "Cu", "Cu", "Cu", "Cu", "Cu", "Cu", "Cu", "Cu", "Cu", "Cu", "Cu", "Cu", "Cu", "Cu", "Cu", "Cu", "Cu", "Cu", "Cu", "Cu", "Cu", "Cu", "Cu", "Cu", "Cu", "Cu", "Cu", "Cu", "Cu", "Cu", "Cu", "Cu", "Cu", "Cu", "Cu", "Cu", "Cu", "Cu", "Cu", "Cu", "Cu"], "cartesian_positions_angstrom": [[-11.142, -4.495, -17.734], [-8.894, 0.009, -17.705], [-3.313, -5.607, -17.67], [-10.002, -2.234, -17.685], [-5.477, 1.126, -17.663], [-7.78, 2.257, -17.686], [-7.735, -3.351, -17.665], [-1.051, -1.13, -17.667], [-8.859, -5.609, -17.648], [-4.43, -7.881, -17.648], [-2.176, -3.37, -17.63], [-6.615, -1.113, -17.629], [-6.644, -6.744, -17.614], [-4.395, -2.24, -17.59], [-5.523, -4.488, -17.574], [-3.264, 0.001, -17.573], [-11.681, -2.81, -15.954], [-10.573, -0.649, -15.923], [-7.22, 0.66, -15.923], [-6.121, 2.826, -15.93], [-9.468, -3.849, -15.923], [-8.318, 3.872, -15.912], [-8.357, -1.661, -15.85], [-9.423, 1.686, -15.868], [-7.236, -5.026, -15.782], [-1.551, 0.545, -15.776], [-3.834, 1.742, -15.775], [-4.953, -6.217, -15.772], [-2.693, -1.7, -15.757], [-6.091, -2.778, -15.749], [-3.835, -3.945, -15.74], [-4.948, -0.537, -15.736], [-4.086, -8.019, -14.206], [-9.2, -5.451, -14.21], [-1.942, -3.595, -14.194], [-6.831, -0.865, -14.171], [-5.632, -4.541, -14.022], [-3.154, 0.078, -14.004], [-10.193, -2.32, -13.776], [-7.642, 2.306, -13.751], [-6.613, -2.728, -12.21], [-6.767, -6.784, -12.222], [-2.32, -1.799, -12.19], [-9.162, -2.359, -11.121], [-8.77, 2.366, -11.114], [-4.273, -6.678, -10.996], [-4.763, 2.174, -10.986], [-4.474, -2.252, -10.541], [-8.992, 0.007, -9.478], [-9.06, -4.633, -9.311], [-4.439, -8.865, -9.306], [-4.49, -4.69, -9.088], [-4.513, 0.182, -9.088], [-11.248, -4.498, -7.763], [-11.139, -0.006, -7.799], [-6.825, -4.501, -7.784], [-6.856, 0.002, -7.791], [-2.176, 0.001, -7.784], [-6.75, 2.25, -6.324], [-11.251, -2.25, -6.324], [-6.75, -6.751, -6.324], [-6.75, -2.25, -6.324], [-2.25, -2.25, -6.324], [-4.5, 2.25, -4.631], [-9.0, -2.25, -4.631], [-4.5, -6.751, -4.631], [-4.5, -2.25, -4.631], [-9.0, 2.25, -4.631], [-9.0, -4.501, -2.94], [-9.0, 0.0, -2.94], [-4.5, -4.501, -2.94], [-4.5, 0.0, -2.94], [0.0, 0.0, -2.94], [-11.251, -4.501, -1.47], [-11.251, 0.0, -1.47], [-6.75, -4.501, -1.47], [-6.75, 0.0, -1.47], [-2.25, 0.0, -1.47], [-6.75, 2.25, 0.0], [-11.251, -2.25, 0.0], [-6.75, -6.751, 0.0], [-6.75, -2.25, 0.0], [-2.25, -2.25, 0.0], [-4.5, 2.25, 1.693], [-9.0, -2.25, 1.693], [-4.5, -6.751, 1.693], [-4.5, -2.25, 1.693], [-9.0, 2.25, 1.693], [-9.0, -4.501, 3.384], [-9.0, 0.0, 3.384], [-4.5, -4.501, 3.384], [-4.5, 0.0, 3.384], [0.0, 0.0, 3.384], [-11.251, -4.501, 4.854], [-11.251, 0.0, 4.854], [-6.75, -4.501, 4.854], [-6.75, 0.0, 4.854], [-2.25, 0.0, 4.854], [-6.75, 2.25, 6.324], [-11.251, -2.25, 6.324], [-6.75, -6.751, 6.324], [-6.75, -2.25, 6.324], [-2.25, -2.25, 6.324], [-4.5, 2.244, 7.995], [-8.993, -2.28, 8.034], [-4.506, -6.802, 8.024], [-4.507, -2.235, 8.035], [-8.993, 2.287, 8.024], [-8.916, 0.014, 9.664], [-4.574, -4.531, 9.663], [-4.51, 0.036, 9.722], [-8.987, -4.552, 9.723], [-13.494, -4.509, 9.798], [-11.246, -0.012, 11.024], [-2.29, 0.019, 11.225], [-11.202, -4.54, 11.232], [-6.764, -4.573, 11.231], [-6.73, 0.051, 11.233], [-2.517, -2.323, 12.502], [-10.972, -2.198, 12.511], [-6.74, -2.261, 12.597], [-6.551, -6.786, 12.808], [-6.945, 2.261, 12.816], [-4.122, -6.953, 14.322], [-9.379, 2.431, 14.326], [-4.61, -2.977, 14.375], [-8.871, -1.548, 14.38], [-4.492, 2.226, 14.447], [-9.522, 0.556, 16.272], [-3.94, -5.09, 16.277], [-2.791, -2.818, 16.39], [-10.677, -1.717, 16.391], [-1.589, -0.607, 16.427], [-3.835, 0.557, 16.417], [-9.629, -5.096, 16.411], [-11.871, -3.932, 16.43], [-7.299, -0.626, 16.451], [-6.166, -3.91, 16.455], [-7.311, -6.12, 16.466], [-6.155, 1.582, 16.467], [-8.438, -2.93, 16.461], [-5.027, -1.612, 16.468], [-8.314, 2.792, 16.558], [-5.143, -7.331, 16.565], [-11.232, -0.017, 18.136], [-3.312, -1.128, 18.209], [-10.146, -3.408, 18.204], [-7.838, 1.064, 18.228], [-10.106, 2.19, 18.212], [-7.878, -4.5, 18.237], [-5.585, -0.038, 18.24], [-5.625, -5.6, 18.233], [-12.353, -2.221, 18.214], [-4.45, -3.401, 18.214], [-9.012, -1.136, 18.21], [-2.243, 1.104, 18.247], [-11.218, -5.642, 18.243], [-6.732, -2.268, 18.244], [-4.481, 2.23, 18.264], [-8.983, 4.482, 18.28], [-6.165, -3.943, 20.05], [-5.024, -1.716, 20.029], [-3.911, 0.542, 20.042], [-7.297, -6.196, 20.046], [-3.913, -5.069, 20.027], [-2.784, -2.834, 20.021], [-1.659, -0.592, 20.057], [-5.042, -7.311, 20.027], [-10.676, -1.7, 20.017], [-9.543, 0.534, 20.019], [-8.417, 2.779, 20.024], [-11.802, -3.941, 20.048], [-8.438, -2.821, 20.027], [-7.295, -0.593, 20.048], [-6.165, 1.66, 20.048], [-9.55, -5.079, 20.041], [-4.475, -3.388, 21.848], [-3.351, -1.148, 21.834], [-2.225, 1.113, 21.824], [-5.602, -5.633, 21.835], [-11.226, -0.013, 21.813], [-10.098, 2.228, 21.834], [-8.978, 4.487, 21.828], [-12.356, -2.262, 21.836], [-8.985, -1.144, 21.84], [-7.862, 1.098, 21.83], [-6.736, 3.357, 21.82], [-10.111, -3.387, 21.829], [-6.729, -2.27, 21.836], [-5.599, -0.027, 21.829], [-4.479, 2.234, 21.85], [-7.86, -4.512, 21.827], [-2.778, -2.826, 23.619], [-1.655, -0.577, 23.624], [-5.035, -7.328, 23.617], [-3.902, -5.077, 23.629], [-9.546, 0.545, 23.632], [-8.417, 2.797, 23.618], [-11.79, -3.957, 23.629], [-10.671, -1.703, 23.623], [-7.296, -0.578, 23.624], [-6.182, 1.668, 23.621], [-9.556, -5.079, 23.615], [-8.426, -2.83, 23.628], [-5.043, -1.699, 23.64], [-3.912, 0.545, 23.614], [-7.287, -6.201, 23.634], [-6.168, -3.953, 23.623], [-10.089, 2.243, 25.436], [-8.964, 4.483, 25.431], [-12.339, -2.271, 25.431], [-11.213, -0.01, 25.434], [-7.874, 1.115, 25.431], [-6.746, 3.353, 25.433], [-10.118, -3.394, 25.432], [-8.993, -1.14, 25.428], [-5.62, -0.007, 25.414], [-4.498, 2.232, 25.403], [-7.869, -4.516, 25.408], [-6.745, -2.262, 25.418], [-3.335, -1.136, 25.41], [-2.212, 1.107, 25.414], [-5.582, -5.643, 25.411], [-4.461, -3.387, 25.408]]}}, {"contact_face": "(100)", "contact_strains_percent": [-1.3, -1.3], "area_angstrom2": 81.0, "formula": "Cd36Cu104Se20Te20", "electron_barrier_eV": -0.06, "hole_barrier_eV": 1.16, "interface_energy_J_per_m2": null, "k_mesh": [4, 4, 1], "largest_force_eV_per_angstrom": 0.05, "relaxation_settled": true, "thickest_mixed_layer_angstrom": 0.0, "contact_atoms": 104, "contact_atoms_over_3.6_angstrom_from_the_semiconductors": 74, "structure_from_the_learned_potential": {"lattice_angstrom": [[9.0, 0.0, 0.0], [0.0, 9.002, 0.0], [-3.031, 2.075, 44.766]], "species": ["Cu", "Cu", "Cu", "Cu", "Cu", "Cu", "Cu", "Cu", "Cu", "Cu", "Cu", "Cu", "Cu", "Cu", "Cu", "Cu", "Cu", "Cu", "Cu", "Cu", "Cu", "Cu", "Cu", "Cu", "Cu", "Cu", "Se", "Se", "Se", "Se", "Cd", "Cd", "Cd", "Cd", "Te", "Te", "Te", "Te", "Cd", "Cd", "Cd", "Cd", "Se", "Se", "Se", "Se", "Cd", "Cd", "Cd", "Cd", "Te", "Te", "Te", "Te", "Cd", "Cd", "Cd", "Cd", "Se", "Se", "Se", "Se", "Cd", "Cd", "Cd", "Cd", "Te", "Te", "Te", "Te", "Cd", "Cd", "Cd", "Cd", "Se", "Se", "Se", "Se", "Cd", "Cd", "Cd", "Cd", "Te", "Te", "Te", "Te", "Cd", "Cd", "Cd", "Cd", "Se", "Se", "Se", "Se", "Cd", "Cd", "Cd", "Cd", "Te", "Te", "Te", "Te", "Cu", "Cu", "Cu", "Cu", "Cu", "Cu", "Cu", "Cu", "Cu", "Cu", "Cu", "Cu", "Cu", "Cu", "Cu", "Cu", "Cu", "Cu", "Cu", "Cu", "Cu", "Cu", "Cu", "Cu", "Cu", "Cu", "Cu", "Cu", "Cu", "Cu", "Cu", "Cu", "Cu", "Cu", "Cu", "Cu", "Cu", "Cu", "Cu", "Cu", "Cu", "Cu", "Cu", "Cu", "Cu", "Cu", "Cu", "Cu", "Cu", "Cu", "Cu", "Cu", "Cu", "Cu", "Cu", "Cu", "Cu", "Cu", "Cu", "Cu", "Cu", "Cu", "Cu", "Cu", "Cu", "Cu", "Cu", "Cu", "Cu", "Cu", "Cu", "Cu", "Cu", "Cu", "Cu", "Cu", "Cu", "Cu"], "cartesian_positions_angstrom": [[0.776, 0.144, -17.542], [3.578, 4.331, -17.542], [2.176, 2.236, -17.544], [7.009, 5.022, -17.515], [6.34, 8.454, -17.513], [5.644, 2.93, -17.5], [7.711, 1.544, -17.5], [0.108, 3.61, -17.496], [4.246, 0.864, -17.49], [1.456, 5.723, -17.485], [2.899, 7.758, -17.484], [8.41, 7.095, -17.48], [4.944, 6.382, -17.479], [1.771, 3.946, -15.742], [2.582, 0.53, -15.734], [3.89, 2.609, -15.728], [0.464, 1.865, -15.729], [7.41, 3.213, -15.705], [5.948, 1.261, -15.705], [8.783, 5.376, -15.684], [3.186, 6.035, -15.672], [1.171, 7.446, -15.667], [4.564, 8.094, -15.662], [6.676, 6.738, -15.656], [8.046, 8.82, -15.63], [5.308, 4.651, -15.623], [7.165, 4.856, -13.946], [3.323, 4.239, -13.944], [6.201, 8.63, -13.942], [1.016, 0.248, -13.938], [2.341, 6.834, -13.165], [6.725, 2.24, -13.011], [2.206, 2.241, -12.374], [6.782, 6.764, -11.987], [4.623, 2.173, -11.004], [8.807, 2.325, -10.988], [0.304, 6.759, -10.969], [4.259, 6.744, -10.948], [0.036, 0.043, -9.313], [4.445, 4.436, -9.307], [-0.03, 4.544, -9.239], [4.517, 8.98, -9.229], [6.787, 8.992, -7.82], [6.7, 4.511, -7.823], [2.253, 0.015, -7.796], [2.231, 4.485, -7.796], [6.75, 6.751, -6.324], [6.75, 2.25, -6.324], [2.25, 6.751, -6.324], [2.25, 2.25, -6.324], [0.0, 6.751, -4.631], [0.0, 2.25, -4.631], [4.5, 6.751, -4.631], [4.5, 2.25, -4.631], [0.0, 0.0, -2.94], [0.0, 4.501, -2.94], [4.5, 0.0, -2.94], [4.5, 4.501, -2.94], [6.75, 9.002, -1.47], [6.75, 4.501, -1.47], [2.25, 0.0, -1.47], [2.25, 4.501, -1.47], [6.75, 6.751, 0.0], [6.75, 2.25, 0.0], [2.25, 6.751, 0.0], [2.25, 2.25, 0.0], [0.0, 6.751, 1.693], [0.0, 2.25, 1.693], [4.5, 6.751, 1.693], [4.5, 2.25, 1.693], [0.0, 0.0, 3.384], [0.0, 4.501, 3.384], [4.5, 0.0, 3.384], [4.5, 4.501, 3.384], [6.75, 9.002, 4.854], [6.75, 4.501, 4.854], [2.25, 0.0, 4.854], [2.25, 4.501, 4.854], [6.75, 6.751, 6.324], [6.75, 2.25, 6.324], [2.25, 6.751, 6.324], [2.25, 2.25, 6.324], [0.006, 6.71, 8.021], [-0.002, 2.184, 8.033], [4.493, 6.782, 8.021], [4.503, 2.306, 8.033], [4.502, 9.045, 9.676], [0.009, 4.445, 9.675], [0.035, 8.931, 9.725], [4.477, 4.559, 9.725], [6.766, 4.585, 11.177], [6.745, 8.899, 11.177], [2.223, 4.451, 11.222], [2.286, 0.036, 11.223], [6.753, 2.241, 12.378], [2.254, 6.743, 12.597], [2.254, 2.244, 12.814], [6.753, 6.741, 12.873], [4.407, 5.772, 14.279], [0.1, 7.708, 14.282], [4.685, 1.692, 14.302], [8.819, 2.786, 14.301], [8.848, 0.872, 16.225], [4.66, 3.598, 16.229], [6.756, 2.235, 16.28], [5.38, 0.149, 16.337], [8.13, 4.322, 16.337], [7.451, 7.766, 16.371], [6.057, 5.704, 16.372], [1.871, 8.432, 16.39], [2.638, 5.04, 16.39], [3.976, 7.141, 16.402], [0.533, 6.333, 16.402], [1.278, 2.97, 16.426], [3.232, 1.498, 16.427], [6.4, 3.956, 18.117], [7.112, 0.516, 18.117], [7.775, 6.017, 18.153], [5.735, 7.457, 18.153], [1.544, 1.19, 18.162], [2.966, 3.282, 18.163], [0.88, 4.671, 18.168], [8.468, 2.569, 18.163], [3.629, 8.802, 18.17], [5.045, 1.903, 18.164], [2.256, 6.736, 18.194], [4.349, 5.334, 18.189], [0.163, 8.139, 18.19], [6.757, 2.236, 19.984], [8.139, 4.307, 19.979], [6.067, 5.698, 19.985], [7.446, 7.776, 19.985], [8.828, 0.855, 19.987], [1.215, 2.929, 19.978], [2.606, 5.004, 20.002], [0.516, 6.392, 19.983], [1.907, 8.469, 20.002], [3.297, 1.543, 19.977], [4.686, 3.618, 19.988], [3.997, 7.081, 19.983], [5.374, 0.166, 19.979], [8.488, 2.582, 21.807], [0.871, 4.659, 21.803], [7.795, 6.042, 21.804], [0.177, 8.123, 21.809], [1.566, 1.2, 21.803], [2.949, 3.272, 21.804], [4.338, 5.351, 21.81], [2.258, 6.737, 21.805], [3.645, 8.814, 21.802], [5.027, 1.89, 21.806], [6.413, 3.967, 21.804], [5.72, 7.432, 21.803], [7.103, 0.505, 21.803], [1.22, 2.927, 23.624], [2.607, 5.004, 23.622], [0.528, 6.392, 23.618], [1.914, 8.469, 23.625], [3.298, 1.541, 23.62], [4.679, 3.621, 23.624], [6.068, 5.7, 23.624], [3.989, 7.085, 23.62], [5.374, 0.158, 23.626], [6.758, 2.234, 23.619], [8.144, 4.313, 23.623], [7.448, 7.776, 23.623], [8.839, 0.85, 23.622], [2.949, 3.27, 25.446], [4.339, 5.356, 25.445], [2.263, 6.737, 25.438], [3.644, 8.814, 25.443], [5.025, 1.89, 25.439], [6.411, 3.966, 25.428], [7.798, 6.056, 25.444], [5.716, 7.428, 25.447], [7.112, 0.502, 25.439], [8.492, 2.571, 25.444], [0.878, 4.659, 25.429], [0.178, 8.125, 25.44], [1.572, 1.199, 25.447]]}, "structure_relaxed_in_r2scan": {"lattice_angstrom": [[9.0, 0.0, 0.0], [0.0, 9.002, 0.0], [-3.033, 2.076, 44.731]], "species": ["Cu", "Cu", "Cu", "Cu", "Cu", "Cu", "Cu", "Cu", "Cu", "Cu", "Cu", "Cu", "Cu", "Cu", "Cu", "Cu", "Cu", "Cu", "Cu", "Cu", "Cu", "Cu", "Cu", "Cu", "Cu", "Cu", "Se", "Se", "Se", "Se", "Cd", "Cd", "Cd", "Cd", "Te", "Te", "Te", "Te", "Cd", "Cd", "Cd", "Cd", "Se", "Se", "Se", "Se", "Cd", "Cd", "Cd", "Cd", "Te", "Te", "Te", "Te", "Cd", "Cd", "Cd", "Cd", "Se", "Se", "Se", "Se", "Cd", "Cd", "Cd", "Cd", "Te", "Te", "Te", "Te", "Cd", "Cd", "Cd", "Cd", "Se", "Se", "Se", "Se", "Cd", "Cd", "Cd", "Cd", "Te", "Te", "Te", "Te", "Cd", "Cd", "Cd", "Cd", "Se", "Se", "Se", "Se", "Cd", "Cd", "Cd", "Cd", "Te", "Te", "Te", "Te", "Cu", "Cu", "Cu", "Cu", "Cu", "Cu", "Cu", "Cu", "Cu", "Cu", "Cu", "Cu", "Cu", "Cu", "Cu", "Cu", "Cu", "Cu", "Cu", "Cu", "Cu", "Cu", "Cu", "Cu", "Cu", "Cu", "Cu", "Cu", "Cu", "Cu", "Cu", "Cu", "Cu", "Cu", "Cu", "Cu", "Cu", "Cu", "Cu", "Cu", "Cu", "Cu", "Cu", "Cu", "Cu", "Cu", "Cu", "Cu", "Cu", "Cu", "Cu", "Cu", "Cu", "Cu", "Cu", "Cu", "Cu", "Cu", "Cu", "Cu", "Cu", "Cu", "Cu", "Cu", "Cu", "Cu", "Cu", "Cu", "Cu", "Cu", "Cu", "Cu", "Cu", "Cu", "Cu", "Cu", "Cu", "Cu"], "cartesian_positions_angstrom": [[0.778, 0.143, -17.516], [3.579, 4.332, -17.514], [2.177, 2.238, -17.543], [7.014, 5.019, -17.482], [6.334, 8.455, -17.473], [5.648, 2.931, -17.507], [7.708, 1.538, -17.499], [0.109, 3.614, -17.5], [4.247, 0.858, -17.485], [1.463, 5.725, -17.486], [2.895, 7.758, -17.48], [8.408, 7.104, -17.463], [4.954, 6.378, -17.472], [1.781, 3.944, -15.737], [2.567, 0.538, -15.726], [3.905, 2.59, -15.728], [0.457, 1.882, -15.724], [7.416, 3.201, -15.692], [5.945, 1.261, -15.687], [8.81, 5.386, -15.678], [3.188, 6.032, -15.657], [1.179, 7.448, -15.636], [4.53, 8.089, -15.641], [6.676, 6.743, -15.626], [8.051, 8.828, -15.606], [5.322, 4.645, -15.609], [7.222, 4.874, -13.946], [3.389, 4.171, -13.968], [6.157, 8.604, -13.933], [0.962, 0.321, -13.925], [2.392, 6.876, -13.252], [6.738, 2.233, -13.072], [2.203, 2.245, -12.401], [6.782, 6.761, -11.981], [4.629, 2.162, -11.002], [8.8, 2.342, -10.969], [0.319, 6.782, -10.966], [4.245, 6.732, -10.936], [0.037, 0.053, -9.314], [4.444, 4.422, -9.308], [-0.033, 4.569, -9.24], [4.52, 8.972, -9.228], [6.791, 8.989, -7.8], [6.696, 4.515, -7.804], [2.256, 0.019, -7.78], [2.229, 4.483, -7.781], [6.75, 6.751, -6.324], [6.75, 2.25, -6.324], [2.25, 6.751, -6.324], [2.25, 2.25, -6.324], [0.0, 6.751, -4.631], [0.0, 2.25, -4.631], [4.5, 6.751, -4.631], [4.5, 2.25, -4.631], [0.0, 0.0, -2.94], [0.0, 4.501, -2.94], [4.5, 0.0, -2.94], [4.5, 4.501, -2.94], [6.75, 9.002, -1.47], [6.75, 4.501, -1.47], [2.25, 0.0, -1.47], [2.25, 4.501, -1.47], [6.75, 6.751, 0.0], [6.75, 2.25, 0.0], [2.25, 6.751, 0.0], [2.25, 2.25, 0.0], [0.0, 6.751, 1.693], [0.0, 2.25, 1.693], [4.5, 6.751, 1.693], [4.5, 2.25, 1.693], [0.0, 0.0, 3.384], [0.0, 4.501, 3.384], [4.5, 0.0, 3.384], [4.5, 4.501, 3.384], [6.75, 9.002, 4.854], [6.75, 4.501, 4.854], [2.25, 0.0, 4.854], [2.25, 4.501, 4.854], [6.75, 6.751, 6.324], [6.75, 2.25, 6.324], [2.25, 6.751, 6.324], [2.25, 2.25, 6.324], [0.008, 6.723, 8.011], [-0.0, 2.197, 8.02], [4.492, 6.771, 8.012], [4.501, 2.295, 8.02], [4.493, 9.033, 9.688], [0.009, 4.459, 9.687], [0.04, 8.95, 9.733], [4.463, 4.542, 9.735], [6.755, 4.578, 11.141], [6.748, 8.909, 11.141], [2.218, 4.459, 11.215], [2.282, 0.037, 11.213], [6.745, 2.243, 12.383], [2.258, 6.75, 12.634], [2.25, 2.25, 12.82], [6.752, 6.743, 12.834], [4.44, 5.805, 14.28], [0.069, 7.664, 14.285], [4.68, 1.702, 14.309], [8.803, 2.772, 14.321], [8.853, 0.865, 16.233], [4.646, 3.606, 16.226], [6.751, 2.237, 16.282], [5.381, 0.142, 16.333], [8.126, 4.332, 16.342], [7.444, 7.77, 16.388], [6.059, 5.705, 16.385], [1.877, 8.432, 16.405], [2.629, 5.042, 16.406], [3.978, 7.137, 16.411], [0.527, 6.339, 16.418], [1.287, 2.979, 16.419], [3.226, 1.493, 16.428], [6.395, 3.95, 18.128], [7.106, 0.522, 18.124], [7.773, 6.019, 18.171], [5.733, 7.457, 18.169], [1.539, 1.19, 18.169], [2.968, 3.284, 18.169], [0.878, 4.666, 18.193], [8.473, 2.573, 18.146], [3.633, 8.804, 18.187], [5.037, 1.901, 18.148], [2.255, 6.738, 18.206], [4.347, 5.33, 18.187], [0.161, 8.146, 18.192], [6.755, 2.238, 19.974], [8.135, 4.298, 19.984], [6.064, 5.7, 19.989], [7.444, 7.775, 19.991], [8.823, 0.861, 19.988], [1.212, 2.924, 19.982], [2.607, 5.002, 20.014], [0.514, 6.398, 19.982], [1.905, 8.475, 20.01], [3.298, 1.546, 19.974], [4.684, 3.616, 19.993], [3.998, 7.074, 19.983], [5.373, 0.172, 19.983], [8.484, 2.582, 21.81], [0.867, 4.656, 21.792], [7.797, 6.042, 21.794], [0.175, 8.127, 21.806], [1.562, 1.201, 21.793], [2.948, 3.27, 21.798], [4.34, 5.35, 21.814], [2.257, 6.738, 21.788], [3.647, 8.815, 21.788], [5.026, 1.891, 21.803], [6.41, 3.967, 21.792], [5.716, 7.434, 21.8], [7.101, 0.507, 21.79], [1.216, 2.927, 23.615], [2.606, 5.004, 23.615], [0.532, 6.394, 23.597], [1.914, 8.471, 23.622], [3.297, 1.536, 23.599], [4.678, 3.618, 23.624], [6.071, 5.702, 23.618], [3.983, 7.089, 23.601], [5.373, 0.161, 23.626], [6.754, 2.234, 23.604], [8.14, 4.314, 23.622], [7.446, 7.778, 23.613], [8.838, 0.852, 23.62], [2.946, 3.261, 25.423], [4.341, 5.362, 25.416], [2.263, 6.735, 25.418], [3.646, 8.816, 25.431], [5.02, 1.889, 25.425], [6.408, 3.964, 25.411], [7.804, 6.062, 25.419], [5.708, 7.432, 25.428], [7.108, 0.506, 25.42], [8.487, 2.568, 25.425], [0.877, 4.661, 25.408], [0.181, 8.124, 25.421], [1.577, 1.199, 25.43]]}}, {"contact_face": "(111)", "contact_strains_percent": [0.7, -3.1], "area_angstrom2": 81.0, "formula": "Cd32Cu105Se16Te20", "electron_barrier_eV": -0.02, "hole_barrier_eV": 1.11, "interface_energy_J_per_m2": null, "k_mesh": [4, 4, 1], "largest_force_eV_per_angstrom": 0.029, "relaxation_settled": true, "thickest_mixed_layer_angstrom": 0.0, "contact_atoms": 105, "contact_atoms_over_3.6_angstrom_from_the_semiconductors": 77, "structure_from_the_learned_potential": {"lattice_angstrom": [[9.0, 0.0, 0.0], [0.0, 9.002, 0.0], [3.124, -0.484, 42.184]], "species": ["Cu", "Cu", "Cu", "Cu", "Cu", "Cu", "Cu", "Cu", "Cu", "Cu", "Cu", "Cu", "Cu", "Cu", "Cu", "Cu", "Cu", "Cu", "Cu", "Cu", "Cu", "Cu", "Cu", "Cu", "Cu", "Cu", "Cu", "Cu", "Cu", "Cu", "Te", "Te", "Te", "Te", "Cd", "Cd", "Cd", "Cd", "Se", "Se", "Se", "Se", "Cd", "Cd", "Cd", "Cd", "Te", "Te", "Te", "Te", "Cd", "Cd", "Cd", "Cd", "Se", "Se", "Se", "Se", "Cd", "Cd", "Cd", "Cd", "Te", "Te", "Te", "Te", "Cd", "Cd", "Cd", "Cd", "Se", "Se", "Se", "Se", "Cd", "Cd", "Cd", "Cd", "Te", "Te", "Te", "Te", "Cd", "Cd", "Cd", "Cd", "Se", "Se", "Se", "Se", "Cd", "Cd", "Cd", "Cd", "Te", "Te", "Te", "Te", "Cu", "Cu", "Cu", "Cu", "Cu", "Cu", "Cu", "Cu", "Cu", "Cu", "Cu", "Cu", "Cu", "Cu", "Cu", "Cu", "Cu", "Cu", "Cu", "Cu", "Cu", "Cu", "Cu", "Cu", "Cu", "Cu", "Cu", "Cu", "Cu", "Cu", "Cu", "Cu", "Cu", "Cu", "Cu", "Cu", "Cu", "Cu", "Cu", "Cu", "Cu", "Cu", "Cu", "Cu", "Cu", "Cu", "Cu", "Cu", "Cu", "Cu", "Cu", "Cu", "Cu", "Cu", "Cu", "Cu", "Cu", "Cu", "Cu", "Cu", "Cu", "Cu", "Cu", "Cu", "Cu", "Cu", "Cu", "Cu", "Cu", "Cu", "Cu", "Cu", "Cu", "Cu", "Cu"], "cartesian_positions_angstrom": [[8.044, 6.717, -15.274], [4.447, 1.312, -15.278], [0.244, 2.515, -15.275], [3.252, 5.515, -15.262], [2.646, 3.1, -15.266], [1.457, 7.309, -15.255], [3.856, 7.916, -15.25], [0.835, 4.91, -15.258], [6.85, 1.924, -15.233], [5.045, 3.729, -15.234], [8.642, 0.122, -15.234], [5.661, 6.119, -15.229], [2.046, 0.71, -15.226], [6.242, 8.518, -15.201], [7.44, 4.318, -15.175], [2.218, 4.48, -13.257], [0.452, 6.256, -13.239], [3.975, 2.701, -13.239], [2.799, 6.894, -13.199], [7.611, 8.094, -13.195], [5.825, 0.878, -13.196], [1.632, 2.066, -13.195], [8.204, 1.483, -13.171], [4.63, 5.096, -13.167], [3.427, 0.292, -13.188], [1.013, 8.665, -13.18], [5.233, 7.488, -13.16], [8.812, 3.866, -13.16], [7.036, 5.693, -13.125], [6.399, 3.286, -13.124], [5.01, 2.156, -10.982], [8.443, 6.842, -10.977], [4.059, 6.653, -10.96], [0.377, 2.332, -10.959], [9.003, 4.596, -9.285], [4.502, 8.918, -9.285], [4.52, 4.406, -9.28], [-0.014, 0.064, -9.278], [6.741, 9.001, -7.808], [6.758, 4.501, -7.814], [2.244, -0.001, -7.831], [2.256, 4.501, -7.827], [6.75, 6.751, -6.324], [6.75, 2.25, -6.324], [2.25, 6.751, -6.324], [2.25, 2.25, -6.324], [0.0, 6.751, -4.631], [0.0, 2.25, -4.631], [4.5, 6.751, -4.631], [4.5, 2.25, -4.631], [0.0, 0.0, -2.94], [0.0, 4.501, -2.94], [4.5, 0.0, -2.94], [4.5, 4.501, -2.94], [6.75, 9.002, -1.47], [6.75, 4.501, -1.47], [2.25, 0.0, -1.47], [2.25, 4.501, -1.47], [6.75, 6.751, 0.0], [6.75, 2.25, 0.0], [2.25, 6.751, 0.0], [2.25, 2.25, 0.0], [0.0, 6.751, 1.693], [0.0, 2.25, 1.693], [4.5, 6.751, 1.693], [4.5, 2.25, 1.693], [0.0, 0.0, 3.384], [0.0, 4.501, 3.384], [4.5, 0.0, 3.384], [4.5, 4.501, 3.384], [6.75, 9.002, 4.854], [6.75, 4.501, 4.854], [2.25, 0.0, 4.854], [2.25, 4.501, 4.854], [6.75, 6.751, 6.324], [6.75, 2.25, 6.324], [2.25, 6.751, 6.324], [2.25, 2.25, 6.324], [-0.002, 6.787, 8.028], [0.001, 2.27, 8.027], [4.498, 6.726, 8.026], [4.501, 2.208, 8.029], [4.509, 4.465, 9.689], [-0.002, 4.531, 9.69], [4.507, 8.962, 9.721], [-0.001, 0.033, 9.721], [2.252, 4.492, 11.174], [6.752, 4.494, 11.193], [2.252, 8.99, 11.218], [6.751, 8.996, 11.224], [2.34, 6.721, 12.659], [2.178, 2.252, 12.651], [6.651, 2.259, 12.674], [6.85, 6.726, 12.67], [8.914, 1.857, 14.341], [4.596, 7.17, 14.343], [4.395, 2.786, 14.357], [0.105, 6.241, 14.367], [7.935, 4.82, 16.501], [5.528, 4.184, 16.507], [1.916, 7.791, 16.558], [3.729, 5.989, 16.536], [7.352, 2.406, 16.534], [6.121, 6.587, 16.552], [2.549, 1.203, 16.562], [0.145, 0.585, 16.573], [0.736, 3.014, 16.563], [3.126, 3.607, 16.574], [1.341, 5.39, 16.579], [4.315, 8.42, 16.582], [6.732, 8.999, 16.628], [4.959, 1.766, 16.618], [8.51, 7.243, 16.624], [6.902, 3.776, 18.555], [2.701, 4.975, 18.584], [1.504, 0.168, 18.606], [5.097, 5.557, 18.61], [7.488, 6.171, 18.616], [0.294, 4.369, 18.619], [2.097, 2.575, 18.62], [3.297, 7.363, 18.63], [6.308, 1.38, 18.633], [3.907, 0.761, 18.637], [5.7, 7.965, 18.642], [8.114, 8.572, 18.645], [8.702, 1.972, 18.655], [0.903, 6.77, 18.661], [4.501, 3.174, 18.656], [4.669, 6.932, 20.695], [2.271, 6.329, 20.708], [8.862, 5.736, 20.698], [6.466, 5.128, 20.683], [5.273, 0.334, 20.71], [2.866, 8.735, 20.703], [0.474, 8.141, 20.717], [7.071, 7.533, 20.707], [5.874, 2.738, 20.694], [3.465, 2.133, 20.702], [1.074, 1.533, 20.702], [7.669, 0.933, 20.712], [4.057, 4.541, 20.698], [1.664, 3.938, 20.695], [8.258, 3.342, 20.693], [4.237, 8.299, 22.779], [1.838, 7.703, 22.791], [8.437, 7.1, 22.784], [6.038, 6.498, 22.78], [4.835, 1.7, 22.776], [2.436, 1.103, 22.795], [0.038, 0.504, 22.792], [6.639, 8.898, 22.787], [5.434, 4.1, 22.768], [3.031, 3.502, 22.779], [0.632, 2.904, 22.779], [7.236, 2.301, 22.783], [3.635, 5.902, 22.786], [1.232, 5.303, 22.786], [7.835, 4.702, 22.782], [3.807, 0.66, 24.866], [1.402, 0.069, 24.877], [8.012, 8.463, 24.863], [5.606, 7.867, 24.864], [4.403, 3.067, 24.85], [1.995, 2.478, 24.873], [8.603, 1.873, 24.87], [6.199, 1.26, 24.85], [5.003, 5.461, 24.851], [2.598, 4.863, 24.866], [0.209, 4.269, 24.878], [6.804, 3.665, 24.855], [3.206, 7.27, 24.868], [0.798, 6.677, 24.868], [7.407, 6.064, 24.869]]}, "structure_relaxed_in_r2scan": {"lattice_angstrom": [[9.0, 0.0, 0.0], [0.0, 9.002, 0.0], [3.164, -0.452, 42.2]], "species": ["Cu", "Cu", "Cu", "Cu", "Cu", "Cu", "Cu", "Cu", "Cu", "Cu", "Cu", "Cu", "Cu", "Cu", "Cu", "Cu", "Cu", "Cu", "Cu", "Cu", "Cu", "Cu", "Cu", "Cu", "Cu", "Cu", "Cu", "Cu", "Cu", "Cu", "Te", "Te", "Te", "Te", "Cd", "Cd", "Cd", "Cd", "Se", "Se", "Se", "Se", "Cd", "Cd", "Cd", "Cd", "Te", "Te", "Te", "Te", "Cd", "Cd", "Cd", "Cd", "Se", "Se", "Se", "Se", "Cd", "Cd", "Cd", "Cd", "Te", "Te", "Te", "Te", "Cd", "Cd", "Cd", "Cd", "Se", "Se", "Se", "Se", "Cd", "Cd", "Cd", "Cd", "Te", "Te", "Te", "Te", "Cd", "Cd", "Cd", "Cd", "Se", "Se", "Se", "Se", "Cd", "Cd", "Cd", "Cd", "Te", "Te", "Te", "Te", "Cu", "Cu", "Cu", "Cu", "Cu", "Cu", "Cu", "Cu", "Cu", "Cu", "Cu", "Cu", "Cu", "Cu", "Cu", "Cu", "Cu", "Cu", "Cu", "Cu", "Cu", "Cu", "Cu", "Cu", "Cu", "Cu", "Cu", "Cu", "Cu", "Cu", "Cu", "Cu", "Cu", "Cu", "Cu", "Cu", "Cu", "Cu", "Cu", "Cu", "Cu", "Cu", "Cu", "Cu", "Cu", "Cu", "Cu", "Cu", "Cu", "Cu", "Cu", "Cu", "Cu", "Cu", "Cu", "Cu", "Cu", "Cu", "Cu", "Cu", "Cu", "Cu", "Cu", "Cu", "Cu", "Cu", "Cu", "Cu", "Cu", "Cu", "Cu", "Cu", "Cu", "Cu", "Cu"], "cartesian_positions_angstrom": [[8.047, 6.718, -15.277], [4.45, 1.316, -15.283], [0.248, 2.52, -15.268], [3.252, 5.515, -15.265], [2.648, 3.102, -15.264], [1.457, 7.306, -15.253], [3.856, 7.917, -15.252], [0.836, 4.914, -15.259], [6.851, 1.921, -15.241], [5.044, 3.726, -15.232], [8.639, 0.123, -15.243], [5.662, 6.12, -15.23], [2.047, 0.712, -15.239], [6.241, 8.513, -15.206], [7.438, 4.318, -15.188], [2.226, 4.487, -13.244], [0.45, 6.272, -13.215], [3.992, 2.701, -13.212], [2.804, 6.9, -13.186], [7.624, 8.1, -13.194], [5.826, 0.883, -13.193], [1.647, 2.072, -13.186], [8.213, 1.495, -13.166], [4.628, 5.095, -13.16], [3.431, 0.29, -13.206], [1.025, 8.684, -13.19], [5.239, 7.491, -13.141], [8.82, 3.882, -13.157], [7.031, 5.693, -13.134], [6.418, 3.298, -13.128], [5.051, 2.17, -10.958], [8.398, 6.81, -10.953], [4.032, 6.658, -10.939], [0.4, 2.309, -10.95], [8.997, 4.577, -9.281], [4.512, 8.93, -9.286], [4.509, 4.413, -9.271], [-0.002, 0.036, -9.278], [6.751, 9.0, -7.783], [6.751, 4.498, -7.784], [2.253, -0.002, -7.805], [2.247, 4.498, -7.797], [6.75, 6.751, -6.324], [6.75, 2.25, -6.324], [2.25, 6.751, -6.324], [2.25, 2.25, -6.324], [0.0, 6.751, -4.631], [0.0, 2.25, -4.631], [4.5, 6.751, -4.631], [4.5, 2.25, -4.631], [0.0, 0.0, -2.94], [0.0, 4.501, -2.94], [4.5, 0.0, -2.94], [4.5, 4.501, -2.94], [6.75, 9.002, -1.47], [6.75, 4.501, -1.47], [2.25, 0.0, -1.47], [2.25, 4.501, -1.47], [6.75, 6.751, 0.0], [6.75, 2.25, 0.0], [2.25, 6.751, 0.0], [2.25, 2.25, 0.0], [0.0, 6.751, 1.693], [0.0, 2.25, 1.693], [4.5, 6.751, 1.693], [4.5, 2.25, 1.693], [0.0, 0.0, 3.384], [0.0, 4.501, 3.384], [4.5, 0.0, 3.384], [4.5, 4.501, 3.384], [6.75, 9.002, 4.854], [6.75, 4.501, 4.854], [2.25, 0.0, 4.854], [2.25, 4.501, 4.854], [6.75, 6.751, 6.324], [6.75, 2.25, 6.324], [2.25, 6.751, 6.324], [2.25, 2.25, 6.324], [-0.0, 6.78, 8.016], [0.002, 2.263, 8.014], [4.499, 6.736, 8.014], [4.501, 2.219, 8.017], [4.503, 4.476, 9.698], [-0.001, 4.523, 9.698], [4.5, 8.973, 9.727], [0.003, 0.026, 9.727], [2.25, 4.49, 11.157], [6.752, 4.501, 11.163], [2.251, 8.99, 11.202], [6.752, 9.002, 11.191], [2.316, 6.719, 12.664], [2.197, 2.25, 12.663], [6.66, 2.26, 12.661], [6.834, 6.738, 12.657], [8.918, 1.839, 14.328], [4.581, 7.198, 14.323], [4.424, 2.846, 14.332], [0.075, 6.196, 14.345], [7.913, 4.796, 16.506], [5.514, 4.18, 16.515], [1.911, 7.781, 16.577], [3.716, 5.973, 16.516], [7.322, 2.389, 16.53], [6.11, 6.583, 16.542], [2.517, 1.185, 16.575], [0.131, 0.565, 16.554], [0.71, 3.001, 16.552], [3.107, 3.588, 16.573], [1.324, 5.383, 16.58], [4.298, 8.413, 16.563], [6.713, 8.986, 16.618], [4.929, 1.761, 16.587], [8.501, 7.223, 16.598], [6.886, 3.764, 18.566], [2.69, 4.965, 18.589], [1.486, 0.154, 18.616], [5.083, 5.54, 18.609], [7.479, 6.157, 18.607], [0.282, 4.353, 18.63], [2.078, 2.566, 18.621], [3.286, 7.347, 18.625], [6.288, 1.365, 18.624], [3.895, 0.747, 18.633], [5.685, 7.951, 18.642], [8.099, 8.556, 18.644], [8.683, 1.952, 18.642], [0.885, 6.753, 18.663], [4.484, 3.156, 18.655], [4.669, 6.932, 20.698], [2.273, 6.331, 20.706], [8.862, 5.736, 20.706], [6.47, 5.132, 20.688], [5.278, 0.336, 20.713], [2.866, 8.738, 20.704], [0.479, 8.143, 20.723], [7.073, 7.537, 20.708], [5.877, 2.74, 20.692], [3.462, 2.132, 20.701], [1.073, 1.535, 20.7], [7.664, 0.933, 20.708], [4.061, 4.542, 20.696], [1.671, 3.945, 20.705], [8.26, 3.339, 20.694], [4.244, 8.302, 22.78], [1.849, 7.7, 22.793], [8.445, 7.104, 22.789], [6.046, 6.5, 22.784], [4.84, 1.706, 22.778], [2.439, 1.104, 22.806], [0.039, 0.508, 22.791], [6.647, 8.899, 22.796], [5.438, 4.102, 22.763], [3.043, 3.5, 22.788], [0.641, 2.907, 22.774], [7.243, 2.299, 22.788], [3.638, 5.902, 22.795], [1.237, 5.31, 22.796], [7.842, 4.701, 22.794], [3.818, 0.671, 24.873], [1.412, 0.073, 24.878], [8.024, 8.473, 24.876], [5.619, 7.876, 24.871], [4.422, 3.077, 24.863], [2.01, 2.486, 24.885], [8.619, 1.885, 24.877], [6.21, 1.266, 24.859], [5.018, 5.466, 24.856], [2.608, 4.868, 24.875], [0.222, 4.275, 24.885], [6.812, 3.673, 24.861], [3.223, 7.279, 24.879], [0.812, 6.685, 24.88], [7.421, 6.072, 24.881]]}}, {"contact_face": "(110)", "contact_strains_percent": [2.7, -3.1], "area_angstrom2": 81.0, "formula": "Cd36Cu86Se20Te21", "electron_barrier_eV": -0.04, "hole_barrier_eV": 1.13, "interface_energy_J_per_m2": null, "rough_electron_barriers_at_the_semiconductors_upper_and_lower_faces_from_the_field_in_its_middle_eV": [-0.2, 0.13], "k_mesh": [4, 2, 1], "largest_force_eV_per_angstrom": 0.063, "relaxation_settled": true, "thickest_mixed_layer_angstrom": 0.0, "contact_atoms": 86, "contact_atoms_over_3.6_angstrom_from_the_semiconductors": 54, "structure_from_the_learned_potential": {"lattice_angstrom": [[4.5, 4.501, 0.0], [-9.0, 9.002, 0.0], [4.17, -0.092, 42.563]], "species": ["Cu", "Cu", "Cu", "Cu", "Cu", "Cu", "Cu", "Cu", "Cu", "Cu", "Cu", "Cu", "Cu", "Cu", "Cu", "Cu", "Cu", "Cu", "Cu", "Cu", "Cu", "Cu", "Cu", "Cu", "Cu", "Cu", "Cu", "Se", "Se", "Se", "Te", "Se", "Cd", "Cd", "Cd", "Cd", "Te", "Te", "Te", "Te", "Cd", "Cd", "Cd", "Cd", "Se", "Se", "Se", "Se", "Cd", "Cd", "Cd", "Cd", "Te", "Te", "Te", "Te", "Cd", "Cd", "Cd", "Cd", "Se", "Se", "Se", "Se", "Cd", "Cd", "Cd", "Cd", "Te", "Te", "Te", "Te", "Cd", "Cd", "Cd", "Cd", "Se", "Se", "Se", "Se", "Cd", "Cd", "Cd", "Cd", "Te", "Te", "Te", "Te", "Cd", "Cd", "Cd", "Cd", "Se", "Se", "Se", "Se", "Cd", "Cd", "Cd", "Cd", "Te", "Te", "Te", "Te", "Cu", "Cu", "Cu", "Cu", "Cu", "Cu", "Cu", "Cu", "Cu", "Cu", "Cu", "Cu", "Cu", "Cu", "Cu", "Cu", "Cu", "Cu", "Cu", "Cu", "Cu", "Cu", "Cu", "Cu", "Cu", "Cu", "Cu", "Cu", "Cu", "Cu", "Cu", "Cu", "Cu", "Cu", "Cu", "Cu", "Cu", "Cu", "Cu", "Cu", "Cu", "Cu", "Cu", "Cu", "Cu", "Cu", "Cu", "Cu", "Cu", "Cu", "Cu", "Cu", "Cu", "Cu", "Cu", "Cu", "Cu", "Cu", "Cu"], "cartesian_positions_angstrom": [[-4.422, 6.799, -18.145], [-3.402, 11.817, -18.129], [-0.958, 6.295, -18.133], [-0.427, 8.783, -18.132], [-3.934, 9.333, -18.128], [2.582, 5.801, -18.106], [2.071, 3.306, -18.089], [-7.399, 9.825, -18.096], [-1.435, 3.774, -18.095], [-1.929, 10.297, -16.924], [-2.43, 7.806, -16.924], [-5.874, 8.314, -16.876], [0.549, 4.811, -16.862], [-2.969, 5.282, -16.872], [1.05, 7.284, -16.846], [4.099, 4.304, -16.848], [-5.399, 10.847, -16.81], [0.076, 2.29, -16.798], [-3.3, 11.788, -15.582], [-4.41, 6.786, -15.594], [-1.058, 6.324, -15.578], [-3.87, 9.318, -15.568], [2.597, 5.838, -15.556], [-0.488, 8.784, -15.571], [-1.422, 3.768, -15.529], [1.986, 3.291, -15.51], [-7.366, 9.845, -15.529], [0.572, 5.08, -14.356], [-5.816, 8.353, -14.286], [-3.025, 5.078, -14.243], [4.073, 4.164, -14.144], [-2.189, 8.989, -13.926], [-6.839, 11.032, -13.081], [-2.243, 2.532, -13.053], [-2.228, 11.094, -12.323], [-2.282, 6.9, -12.309], [-0.02, 2.284, -11.221], [-4.686, 11.174, -11.006], [0.164, 6.787, -11.003], [-4.507, 6.756, -10.666], [-0.071, 0.037, -9.437], [0.068, 4.46, -9.38], [0.054, 8.892, -9.156], [-4.56, 9.102, -9.122], [-2.247, 9.001, -7.768], [-6.879, 9.012, -7.81], [2.261, 4.5, -7.835], [-2.148, 4.49, -7.803], [-2.25, 6.751, -6.324], [-2.25, 11.252, -6.324], [-6.75, 11.252, -6.324], [2.25, 6.751, -6.324], [0.0, 6.751, -4.631], [-4.5, 6.751, -4.631], [-4.5, 11.252, -4.631], [0.0, 2.25, -4.631], [0.0, 9.002, -2.94], [-4.5, 9.002, -2.94], [0.0, 0.0, -2.94], [0.0, 4.501, -2.94], [-2.25, 9.002, -1.47], [-6.75, 9.002, -1.47], [2.25, 4.501, -1.47], [-2.25, 4.501, -1.47], [-2.25, 6.751, 0.0], [-2.25, 11.252, 0.0], [-6.75, 11.252, 0.0], [2.25, 6.751, 0.0], [0.0, 6.751, 1.693], [-4.5, 6.751, 1.693], [-4.5, 11.252, 1.693], [0.0, 2.25, 1.693], [0.0, 9.002, 3.384], [-4.5, 9.002, 3.384], [0.0, 0.0, 3.384], [0.0, 4.501, 3.384], [-2.25, 9.002, 4.854], [-6.75, 9.002, 4.854], [2.25, 4.501, 4.854], [-2.25, 4.501, 4.854], [-2.25, 6.751, 6.324], [-2.25, 11.252, 6.324], [-6.75, 11.252, 6.324], [2.25, 6.751, 6.324], [0.004, 6.695, 8.02], [-4.51, 6.765, 8.029], [-4.504, 11.288, 8.033], [0.008, 2.241, 8.047], [-0.006, 8.965, 9.632], [-4.58, 9.033, 9.678], [0.076, 4.478, 9.746], [-8.976, 9.014, 9.749], [-2.257, 4.47, 11.117], [-2.288, 9.01, 11.104], [2.308, 4.46, 11.292], [-6.75, 9.023, 11.303], [-2.52, 6.747, 12.46], [-2.114, 2.273, 12.636], [-2.343, 11.191, 12.618], [-6.647, 11.243, 12.829], [-0.13, 6.771, 14.101], [-4.558, 6.582, 14.409], [0.007, 2.548, 14.541], [-4.362, 11.187, 14.621], [1.211, 5.026, 15.55], [-8.771, 9.143, 15.563], [-2.224, 5.745, 15.555], [-2.71, 3.221, 15.562], [-5.24, 8.824, 15.578], [-4.256, 4.781, 16.723], [-7.218, 7.715, 16.8], [-0.773, 4.149, 16.783], [-0.255, 6.735, 16.779], [2.761, 3.668, 16.85], [-3.252, 9.759, 16.813], [-6.813, 10.202, 16.842], [-1.279, 1.639, 16.811], [-3.745, 7.266, 16.852], [-1.746, 8.237, 18.022], [1.244, 5.195, 18.048], [-2.233, 5.722, 18.042], [-2.772, 3.224, 18.046], [-4.762, 11.202, 18.113], [-5.282, 8.718, 18.086], [-5.77, 6.207, 18.075], [0.746, 2.711, 18.105], [-8.75, 9.197, 18.11], [-3.752, 7.211, 19.329], [-3.256, 9.699, 19.332], [-6.758, 10.222, 19.377], [-7.257, 7.702, 19.363], [2.752, 3.713, 19.37], [-0.751, 4.217, 19.331], [-1.26, 1.724, 19.337], [-0.256, 6.717, 19.301], [-4.263, 4.718, 19.297], [-5.254, 8.71, 20.631], [-4.745, 11.209, 20.646], [0.741, 2.716, 20.643], [-8.756, 9.218, 20.643], [1.247, 5.216, 20.606], [-2.258, 5.709, 20.591], [-2.767, 3.22, 20.589], [-1.751, 8.21, 20.61], [-5.753, 6.212, 20.626], [-6.751, 10.21, 21.911], [2.745, 3.705, 21.907], [-0.759, 4.208, 21.882], [-1.267, 1.713, 21.888], [-0.258, 6.708, 21.868], [-3.749, 7.215, 21.884], [-4.263, 4.72, 21.872], [-3.245, 9.713, 21.894], [-7.252, 7.718, 21.911], [0.737, 2.694, 23.17], [1.244, 5.197, 23.161], [-2.249, 5.708, 23.132], [-2.776, 3.22, 23.128], [-1.748, 8.22, 23.165], [-5.241, 8.719, 23.195], [-5.752, 6.233, 23.172], [-4.745, 11.209, 23.182], [-8.767, 9.206, 23.196]]}, "structure_relaxed_in_r2scan": {"lattice_angstrom": [[4.5, 4.501, 0.0], [-9.0, 9.002, 0.0], [4.177, -0.087, 42.552]], "species": ["Cu", "Cu", "Cu", "Cu", "Cu", "Cu", "Cu", "Cu", "Cu", "Cu", "Cu", "Cu", "Cu", "Cu", "Cu", "Cu", "Cu", "Cu", "Cu", "Cu", "Cu", "Cu", "Cu", "Cu", "Cu", "Cu", "Cu", "Se", "Se", "Se", "Te", "Se", "Cd", "Cd", "Cd", "Cd", "Te", "Te", "Te", "Te", "Cd", "Cd", "Cd", "Cd", "Se", "Se", "Se", "Se", "Cd", "Cd", "Cd", "Cd", "Te", "Te", "Te", "Te", "Cd", "Cd", "Cd", "Cd", "Se", "Se", "Se", "Se", "Cd", "Cd", "Cd", "Cd", "Te", "Te", "Te", "Te", "Cd", "Cd", "Cd", "Cd", "Se", "Se", "Se", "Se", "Cd", "Cd", "Cd", "Cd", "Te", "Te", "Te", "Te", "Cd", "Cd", "Cd", "Cd", "Se", "Se", "Se", "Se", "Cd", "Cd", "Cd", "Cd", "Te", "Te", "Te", "Te", "Cu", "Cu", "Cu", "Cu", "Cu", "Cu", "Cu", "Cu", "Cu", "Cu", "Cu", "Cu", "Cu", "Cu", "Cu", "Cu", "Cu", "Cu", "Cu", "Cu", "Cu", "Cu", "Cu", "Cu", "Cu", "Cu", "Cu", "Cu", "Cu", "Cu", "Cu", "Cu", "Cu", "Cu", "Cu", "Cu", "Cu", "Cu", "Cu", "Cu", "Cu", "Cu", "Cu", "Cu", "Cu", "Cu", "Cu", "Cu", "Cu", "Cu", "Cu", "Cu", "Cu", "Cu", "Cu", "Cu", "Cu", "Cu", "Cu"], "cartesian_positions_angstrom": [[-4.426, 6.8, -18.15], [-3.403, 11.812, -18.133], [-0.955, 6.296, -18.128], [-0.425, 8.774, -18.134], [-3.934, 9.336, -18.13], [2.578, 5.8, -18.099], [2.062, 3.299, -18.077], [-7.406, 9.814, -18.101], [-1.44, 3.782, -18.09], [-1.916, 10.295, -16.933], [-2.44, 7.802, -16.93], [-5.869, 8.317, -16.87], [0.539, 4.814, -16.851], [-2.977, 5.286, -16.874], [1.043, 7.276, -16.842], [4.099, 4.291, -16.85], [-5.393, 10.844, -16.806], [0.068, 2.288, -16.818], [-3.265, 11.787, -15.595], [-4.422, 6.788, -15.597], [-1.092, 6.318, -15.576], [-3.852, 9.324, -15.572], [2.633, 5.822, -15.548], [-0.494, 8.775, -15.584], [-1.434, 3.737, -15.541], [1.937, 3.284, -15.501], [-7.387, 9.863, -15.549], [0.6, 5.194, -14.357], [-5.814, 8.43, -14.27], [-3.012, 5.073, -14.245], [4.037, 4.021, -14.172], [-2.173, 9.008, -13.912], [-6.864, 10.983, -13.063], [-2.202, 2.556, -13.053], [-2.25, 11.134, -12.351], [-2.249, 6.891, -12.33], [-0.017, 2.281, -11.185], [-4.684, 11.167, -10.958], [0.185, 6.795, -10.975], [-4.503, 6.757, -10.683], [-0.069, 0.031, -9.414], [0.071, 4.471, -9.365], [0.054, 8.911, -9.15], [-4.548, 9.079, -9.107], [-2.238, 9.0, -7.745], [-6.875, 9.012, -7.789], [2.262, 4.502, -7.81], [-2.142, 4.492, -7.786], [-2.25, 6.751, -6.324], [-2.25, 11.252, -6.324], [-6.75, 11.252, -6.324], [2.25, 6.751, -6.324], [0.0, 6.751, -4.631], [-4.5, 6.751, -4.631], [-4.5, 11.252, -4.631], [0.0, 2.25, -4.631], [0.0, 9.002, -2.94], [-4.5, 9.002, -2.94], [0.0, 0.0, -2.94], [0.0, 4.501, -2.94], [-2.25, 9.002, -1.47], [-6.75, 9.002, -1.47], [2.25, 4.501, -1.47], [-2.25, 4.501, -1.47], [-2.25, 6.751, 0.0], [-2.25, 11.252, 0.0], [-6.75, 11.252, 0.0], [2.25, 6.751, 0.0], [0.0, 6.751, 1.693], [-4.5, 6.751, 1.693], [-4.5, 11.252, 1.693], [0.0, 2.25, 1.693], [0.0, 9.002, 3.384], [-4.5, 9.002, 3.384], [0.0, 0.0, 3.384], [0.0, 4.501, 3.384], [-2.25, 9.002, 4.854], [-6.75, 9.002, 4.854], [2.25, 4.501, 4.854], [-2.25, 4.501, 4.854], [-2.25, 6.751, 6.324], [-2.25, 11.252, 6.324], [-6.75, 11.252, 6.324], [2.25, 6.751, 6.324], [0.002, 6.707, 8.009], [-4.507, 6.756, 8.015], [-4.503, 11.276, 8.017], [0.007, 2.245, 8.03], [-0.012, 8.97, 9.656], [-4.572, 9.021, 9.688], [0.067, 4.486, 9.745], [-8.97, 9.009, 9.739], [-2.257, 4.478, 11.1], [-2.29, 9.014, 11.102], [2.309, 4.458, 11.238], [-6.749, 9.008, 11.259], [-2.52, 6.752, 12.48], [-2.109, 2.262, 12.607], [-2.364, 11.197, 12.637], [-6.658, 11.232, 12.786], [-0.11, 6.747, 14.084], [-4.566, 6.601, 14.413], [0.016, 2.505, 14.496], [-4.408, 11.205, 14.612], [1.206, 5.023, 15.572], [-8.768, 9.151, 15.594], [-2.231, 5.742, 15.561], [-2.724, 3.218, 15.57], [-5.225, 8.839, 15.594], [-4.254, 4.775, 16.758], [-7.206, 7.721, 16.825], [-0.78, 4.153, 16.805], [-0.267, 6.739, 16.774], [2.752, 3.675, 16.881], [-3.248, 9.761, 16.835], [-6.801, 10.206, 16.871], [-1.296, 1.645, 16.824], [-3.742, 7.267, 16.861], [-1.741, 8.234, 18.03], [1.227, 5.198, 18.062], [-2.238, 5.721, 18.052], [-2.767, 3.224, 18.055], [-4.758, 11.212, 18.114], [-5.27, 8.719, 18.104], [-5.767, 6.205, 18.085], [0.741, 2.711, 18.105], [-8.748, 9.204, 18.116], [-3.751, 7.211, 19.342], [-3.248, 9.709, 19.335], [-6.752, 10.225, 19.38], [-7.254, 7.701, 19.368], [2.747, 3.706, 19.374], [-0.748, 4.211, 19.347], [-1.254, 1.721, 19.351], [-0.259, 6.719, 19.312], [-4.269, 4.717, 19.319], [-5.252, 8.711, 20.64], [-4.742, 11.21, 20.643], [0.75, 2.719, 20.643], [-8.752, 9.221, 20.65], [1.25, 5.216, 20.612], [-2.255, 5.708, 20.587], [-2.768, 3.217, 20.586], [-1.756, 8.211, 20.621], [-5.757, 6.212, 20.632], [-6.751, 10.206, 21.911], [2.756, 3.712, 21.904], [-0.756, 4.206, 21.884], [-1.256, 1.724, 21.89], [-0.254, 6.71, 21.86], [-3.752, 7.207, 21.88], [-4.26, 4.721, 21.877], [-3.248, 9.716, 21.888], [-7.253, 7.72, 21.915], [0.748, 2.698, 23.154], [1.243, 5.202, 23.145], [-2.242, 5.708, 23.113], [-2.77, 3.221, 23.113], [-1.744, 8.221, 23.153], [-5.239, 8.718, 23.191], [-5.751, 6.234, 23.163], [-4.747, 11.212, 23.162], [-8.763, 9.209, 23.198]]}}], "notes_on_the_results": {"why_null": "Values of interface_energy_J_per_m2 and interface_energy_with_no_reservoir_J_per_m2 that aren't known to be sound are left out.", "notes": ["in cells 1, 2, 3 and 4 the two interfaces together are rich in the semiconductor's anions, as the search could choose among a face's endings and add atoms; a real contact with fewer to draw on could have another barrier", "at electron barriers under 0.14 eV the Fermi level is inside r²SCAN's own conduction band, whose electrons may hold the barrier up", "the search could add or remove atoms at the chemical potentials given, as if from a reservoir", "along (001) this ordered alloy is a stack of pure planes, and the search tried only three of each face's four endings, so which parent compound's layer meets the contact, and a surplus of up to a plane, may come from that limit or from only a slight preference"]}, "run_times": ["structure search with the learned potential PET-MAD, 4 runs (163 to 224 atoms): 997 to 1,307 s each on 16 vCPUs (AMD EPYC).", "r²SCAN relaxation in our DFT code, 2 runs (180 to 224 atoms): 402 to 560 s each on 60 vCPUs (AMD EPYC).", "r²SCAN single point in our DFT code (224 atoms): 4,550 s on 60 vCPUs (AMD EPYC).", "r²SCAN single point in our DFT code, 3 runs (163 to 180 atoms): 134 to 392 s each on 60 vCPUs (AMD EPYC, Intel Xeon).", "r²SCAN relaxation in our DFT code, 2 runs (163 to 173 atoms): 350 to 699 s each on 16 vCPUs (AMD EPYC, Intel Xeon)."]}